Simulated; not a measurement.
{"formula": "YMg2", "space_group": "P6_3/mmc", "property": "surface energy and work function", "of": {"face": "(0 0 0 1)", "terminations": ["3 Mg, with Y at 1.82 Å beneath it as cut", "Y, with Mg at 0.64 Å beneath it as cut"]}, "method": {"name": "r²SCAN on a slab", "program": "dft", "known_error": "In our r²SCAN tests, work functions were 0.2 eV too low on average and up to 0.7 (37 faces of 16 crystals), and five elements' mean surface energies within 21% of measurement; compounds' are untested."}, "notes": ["The surface stress is rough: in our test on one face of a metal, it went from 0.8 to 1.9 N/m with the mesh and the thickness.", "The cut breaks 28.4 Y–Mg (3.53 to 3.55 Å), 9.5 Mg–Mg (3.05 Å) and 3.2 Y–Y (3.65 Å) bonds per nm², for the two new faces together.", "The slab's two sides differ, so its energy and stress are their means, and any pair of numbers is in the order of the terminations.", "The slab is bare and stoichiometric. A learned potential (PET-OMat) chose its cut and starting positions, from which r²SCAN relaxed it, with its middle held. A reconstruction may have been missed, and no other thickness was tried."], "structure": {"cell": {"a": 6.051, "c": 9.866}, "sites": [["Y", "4f", "1/3", "2/3", 0.0652], ["Mg", "2a", 0, 0, 0], ["Mg", "6h", 0.8291, 0.6582, 0.25]], "relaxed_in": "r²SCAN", "starting_structure": "a measured one from the Crystallography Open Database", "slab": {"atoms": 24, "thickness_A": 19.7, "surface_cell": {"a": 6.05, "b": 6.05, "gamma": 120.0}}}, "values": {"mean_surface_energy_J_per_m2": 1.01, "work_function_eV": [3.84, 3.36], "mean_tensile_surface_stress_averaged_over_directions_N_per_m": 0.5, "outer_atoms_move_out_from_slab_middle_A": [{"Mg": -0.07}, {"Y": -0.25}]}, "ground_state": {"method": "r²SCAN", "program": "dft", "energy_above_hull_meV_per_atom": 0, "magnetic_order": "none"}, "notes_on_the_results": {"notes": ["Another cut of this face gives 1.09 J/m², as the mean of its two sides."]}, "run_times": {"this_property": ["The learned potential PET-OMat, first guess at the structure, which DFT may not use (12 atoms): 8 s on 4 vCPUs (AMD EPYC).", "The learned potential PET-OMat, screening and relaxations of candidate slabs, 3 runs (at most 112 atoms): from 57 s (1 face) to 2.9 min (12 faces) on 16 vCPUs (AMD EPYC), summing to 5.1 min.", "r²SCAN relaxation in a fixed cell, 6 runs (cell with vacuum): from 22 s (24 atoms, 36 k-points, 4 steps) to 3.1 min (72 atoms, 12 k-points, 6 steps) on 16 vCPUs (AMD EPYC), summing to 8.6 min.", "r²SCAN single point, 10 runs: from 22 s (24 atoms, 81 k-points, cell with vacuum) to 1.8 min (36 atoms, 45 k-points, cell with vacuum) on 16 vCPUs (AMD EPYC), summing to 9.7 min.", "r²SCAN single point (12 atoms, 567 k-points): 13 s on 4 vCPUs (AMD EPYC).", "Together these used 6.3 vCPU-hours.", "These runs were for 6 cuts of its faces together."]}}